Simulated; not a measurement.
{"formula": "CsYCoS3", "space_group": "Cmcm", "property": "relaxed structure and formation energy", "method": {"name": "r²SCAN+rVV10", "program": "dft"}, "notes": ["A learned potential took the relaxation's first steps, and DFT finished it. No distortion of lower symmetry was looked for, except any that an order of spins or orbitals brings, so the crystal may be unstable against one.", "The hull is built from a list of measured and predicted phases of these elements, in the same method. Most of those were relaxed by a learned potential and then loosely by DFT, which in a few left the potential's cell as it was.", "In our tests the cohesive energies of 22 transition metals missed by 0.4 eV per atom on average, and a compound carries its elements' errors in proportion.", "A label such as S1 counts that element's sites, in the structure's order.", "Our list of phases has no other structure of this formula, so none was compared.", "Its gap is called direct or indirect in the zone of the magnetic cell, which is twice as large as the crystal's primitive cell and folds its bands.", "Without a U, the gap in r²SCAN+rVV10 of a compound with moments on an open d shell can be several times too narrow.", "r²SCAN+rVV10 can choose the wrong magnetic order, or give one to a crystal that really has none."], "values": {"formation_energy_eV_per_atom": -1.62, "energy_above_hull_meV_per_atom": 0, "cohesive_energy_eV_per_atom": 4.84, "band_gap_eV": 1.03, "gap_is_direct": true, "least_direct_gap_eV": 1.03, "density_g_per_cm3": 3.96, "volume_Å3_per_atom": 26.31, "magnetic_order": "antiferromagnetic", "kind_of_order_is_decided_in_this_method": true, "net_moment_μB_per_formula_unit": 0.0, "dimensions_of_bonding": 3, "is_polar": false, "nearest_neighbours_Å": {"Co–S": 2.28, "Y–S": 2.72, "Cs–S": 3.5}, "neighbours": {"Cs": "8 S (2 at 3.50, 4 at 3.56 and 2 at 3.80 Å)", "Y": "6 S (2 at 2.72 and 4 at 2.73 Å) [YS₆ octahedron, angles 86 to 94°]", "Co": "4 S (2 at 2.28 and 2 at 2.36 Å) [CoS₄ tetrahedron, angles 107 to 116°]", "S1": "2 Co at 2.36 Å (114° apart), 2 Y at 2.72 Å and 2 Cs at 3.50 Å", "S2": "1 Co at 2.28 Å, 2 Y at 2.73 Å and 3 Cs (2 at 3.56 and 1 at 3.80 Å)"}, "shortest_distances_of_other_pairs_Å": {"Y–Co": 3.33, "Cs–Cs": 3.96, "Y–Y": 3.96, "Co–Co": 3.96, "Cs–Co": 3.97}, "lowest_mixture_of_other_formulas": [{"formula": "CsYS2", "space_group": "P6_3/mmc", "share_of_atoms": 0.667, "formation_energy_eV_per_atom": -2.181, "structure_is_by_analogy": true}, {"formula": "CoS", "space_group": "F-43m", "share_of_atoms": 0.333, "formation_energy_eV_per_atom": -0.494, "structure_is_from": "our own calculations"}], "energy_above_that_mixture_meV_per_atom": -1}, "structure": {"cell": {"a": 3.955, "b": 15.238, "c": 10.478}, "sites": [["Cs", "4c", 0, 0.2617, 0.25], ["Y", "4a", 0, 0, 0], ["Co", "4c", 0, 0.5358, 0.25], ["S", "4c", 0, 0.951, 0.25], ["S", "8f", 0, 0.385, 0.5655]], "relaxed_in": "r²SCAN+rVV10", "before_relaxation": {"source": "a calculated one from the Alexandria database", "space_group": "Cmcm", "cell": {"a": 3.969, "b": 15.59, "c": 10.538}, "sites": [["Cs", "4c", 0, 0.2622, 0.25], ["Y", "4a", 0, 0, 0], ["Co", "4c", 0, 0.535, 0.25], ["S", "4c", 0, 0.9518, 0.25], ["S", "8f", 0, 0.3877, 0.5684]]}}, "notes_on_the_results": {"notes": ["Through its 6 S, Y shares edges with 2 Y and 4 Co, and corners with 2 Y (Y–S–Y 148°). Through its 4 S, Co shares edges with 4 Y, and corners with 2 Co (Co–S–Co 114°). That count leaves out Cs.", "The formation energy is relative to bcc Cs, hcp Y (ferromagnetic in r²SCAN+rVV10, unlike the real metal; the moments lower that metal by about 40 meV per Y atom), ferromagnetic fcc Co (lower in r²SCAN+rVV10 than its usual form) and orthorhombic S₈."], "on_the_method": {"known_error": "On compounds with a large volume per atom in our tests, it missed measured formation enthalpies by 0.06 eV per atom and volumes by 1.7% on average. Its competing phases and elements may have used any of our builds. Put on one zero, their energies agreed within 0.13 meV per atom in nine of ten, but about one magnetic run in fifty ended in another state."}}, "run_times": {"relaxation_and_ground_state": ["The learned potential PET-OMat, first guess at the structure, which DFT may not use (12 atoms): 8 s on 4 vCPUs (AMD EPYC).", "r²SCAN+rVV10 single point, 2 runs (12 atoms): 19 s (81 k-points, light settings) and 22 s (48 k-points, spin-polarised) on 4 vCPUs (Intel Xeon).", "r²SCAN+rVV10 single point, 14 runs (spin-polarised): from 4 s (12 atoms, 80 k-points, light settings) to 26 s (24 atoms, 60 k-points) on 16 vCPUs, summing to 3.4 min.", "r²SCAN+rVV10 relaxation, 2 runs (spin-polarised): 13 s (12 atoms, 81 k-points, 5 steps) and 40 s (24 atoms, 16 k-points, 4 steps) on 16 vCPUs (Intel Xeon).", "r²SCAN+rVV10 single point with band energies, 2 runs (24 atoms, 60 k-points, spin-polarised): 49 s (bands at 28 k-points) and 83 s (bands at 65 k-points) on 16 vCPUs.", "Together these used 1.8 vCPU-hours."]}}